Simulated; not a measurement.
{"material": "amorphous Zr₆₃Al₃₇ oxide", "family": "amorphous high-κ oxides", "design": {"base": "Zr", "second": "Al", "second_percent": 37, "third": null, "third_percent": 0, "fourth": null, "fourth_percent": 0, "nitrogen": 0}, "nominal_atomic_percent": {"Al": 13.14, "O": 64.48, "Zr": 22.38}, "method": "One cell of this glass, which learned potentials quenched from the melt and DFT then relaxed. One cell's values scatter about the glass's. Springs kept the hot anions from pairing. So fast a quench leaves more disorder than a real glass has, and the composition may really crystallise or unmix. VASP then calculated the cells in r²SCAN+rVV10 at one k-point, without spin. A cell counts as relaxed if no force is over 0.15 eV/Å. A learned potential proposes how the ions follow a strain or a field, and directions in which it slides are pinned. That can leave one cell's modulus a fifth too high. The moduli are Voigt's averages, an upper bound. Neighbours are counted within 1.32 times the cation's usual distance to its three nearest anions, and their means are over the cations. The mean bond length averages each kind of bond's median. The formation energy is from the elements' crystals and molecules, whose runs had their own cutoff and k-meshes, with no correction. The electrons' responses are plain r²SCAN's. The spectrum is of independent electrons on a finer mesh, with the empty bands raised by HSE06's shift. Tauc's line is fitted where α is 30,000 to 200,000 per cm, and no gap is given where it ends well below the cells' lowest transitions. The index is at 633 nm, from ε∞ in a finite field, with that spectrum's dispersion.", "check_against_measurements": {"summary": "Against measurements on dense films and bulk glasses of oxides and oxynitrides, this method's mean error, and its root-mean-square error in a change, were: density 1% low and 5% (45 cases); Young's modulus 18% low and 21% (29 cases); index 1% high and 3% (34 cases); dielectric constant κ 3% low and 37% (76 cases); Tauc gap 13% low and 23% (31 cases, and 1 with no value). Over amorphous materials of all sorts, they were 1% high and 2% for 50 bond lengths, and 1% high and 13% for 53 coordination numbers. No formation energy or thermal conductivity was compared.", "properties": {"density": {"bar": "met", "least_change_taken_as_resolved": "12%"}, "Young's modulus": {"bar": "missed, with an error in a change of 21% (23% among films), against a bar of 11% and 64% for predicting no change", "least_change_taken_as_resolved": "26%"}, "refractive index": {"bar": "missed, with an error in a change of 4.1% among films, against a bar of 3.5% and 19% for predicting no change", "least_change_taken_as_resolved": "7%"}, "dielectric constant κ": {"bar": "missed, with an error in a change of 37% (45% among films), against a bar of 15% and 90% for predicting no change", "least_change_taken_as_resolved": "57%"}, "Tauc gap": {"bar": "missed, with an error in a change of 23%, against a bar of 9% and 39% for predicting no change", "least_change_taken_as_resolved": "26%"}, "mean bond length": {"bar": "missed, with an error in a change of 2.7% among films, against a bar of 2% and 22% for predicting no change", "least_change_taken_as_resolved": "4%"}, "mean coordination number": {"bar": "missed, with an error in a change of 13% (15% among films), against a bar of 10% and 69% for predicting no change", "least_change_taken_as_resolved": "17%"}}}, "known_limit": "In the comparison with measurements, five of nine films with much La or Zr had a calculated κ of 1.6 to 1.8 times the measured one, though two of LaLuO₃ had a third too little. So a rise in κ that comes from adding either may not be real.", "atoms_in_the_cell": {"Al": 12, "O": 62, "Zr": 22}, "density_g_per_cm3": 4.624, "youngs_modulus_gpa": 128.24, "mean_coordination": 5.647, "mean_bond_length_angstrom": 2.029, "formation_energy_ev_per_atom": -3.526, "static_dielectric_constant": 16.927, "refractive_index": 2.008, "tauc_gap_ev": 5.459, "bulk_modulus_gpa": 135.284, "shear_modulus_gpa": 47.779, "electronic_dielectric_constant": 3.913, "hse06_gap_between_levels_at_gamma_ev": 5.172, "failures": [], "structure_from_the_learned_potential": {"cubic_cell_side_angstrom": 10.624, "positions_angstrom": {"Al": [[9.225, 6.435, 8.967], [10.02, 7.494, 6.206], [0.739, 5.306, 4.872], [10.614, 8.131, 3.363], [9.003, 6.439, 1.254], [3.432, 4.541, 9.98], [0.183, 4.008, 0.312], [4.988, 8.022, 3.834], [7.709, 8.638, 2.928], [6.466, 10.323, 8.296], [1.89, 3.196, 3.074], [6.681, 5.667, 3.976]], "O": [[5.479, 4.963, 2.826], [7.978, 4.56, 3.574], [7.796, 10.007, 4.021], [3.714, 6.817, 4.366], [7.039, 3.237, 9.353], [5.541, 8.673, 5.405], [1.688, 0.495, 9.844], [2.784, 5.816, 8.868], [0.062, 6.921, 4.659], [6.628, 2.083, 4.299], [4.449, 7.546, 2.105], [4.764, 3.8, 7.177], [1.282, 7.869, 2.178], [7.696, 8.887, 8.463], [10.336, 5.229, 9.634], [5.206, 5.038, 9.796], [5.366, 7.685, 10.36], [9.395, 2.907, 10.56], [7.137, 10.618, 6.546], [9.821, 10.245, 1.309], [5.099, 9.726, 3.12], [6.636, 7.323, 3.442], [7.651, 6.171, 8.185], [10.52, 3.252, 7.869], [1.847, 5.729, 6.186], [9.949, 5.0, 1.545], [3.395, 5.403, 0.973], [2.329, 8.646, 8.008], [9.034, 2.313, 2.782], [3.391, 2.719, 2.285], [9.002, 7.416, 10.421], [4.934, 6.498, 7.505], [1.282, 2.015, 4.196], [3.064, 8.797, 0.076], [9.977, 0.824, 7.381], [7.482, 5.546, 1.039], [1.739, 3.743, 10.045], [3.898, 3.874, 4.669], [10.615, 9.08, 6.566], [2.261, 3.391, 6.947], [1.673, 4.934, 3.417], [1.666, 0.325, 1.879], [7.866, 3.296, 6.885], [5.29, 1.154, 8.211], [6.237, 5.605, 5.663], [0.909, 2.806, 1.616], [9.576, 1.374, 5.008], [10.44, 9.735, 4.012], [2.066, 0.849, 6.968], [6.119, 10.294, 10.153], [7.155, 9.033, 1.334], [4.261, 0.719, 0.779], [9.137, 7.632, 2.559], [10.456, 9.351, 9.59], [10.309, 3.988, 5.28], [4.381, 1.21, 5.274], [8.381, 8.022, 5.874], [5.224, 9.014, 7.952], [7.991, 0.707, 9.267], [10.292, 6.457, 7.542], [3.972, 2.789, 9.928], [6.349, 2.662, 1.422]], "Zr": [[8.4, 3.062, 4.853], [1.149, 9.556, 0.552], [5.522, 6.05, 0.861], [8.196, 3.565, 1.497], [2.494, 1.834, 0.497], [9.026, 10.154, 5.8], [0.649, 2.181, 6.236], [1.11, 4.912, 8.07], [6.406, 4.592, 7.964], [3.85, 1.953, 6.994], [5.708, 1.739, 10.233], [5.943, 0.023, 4.818], [0.997, 10.072, 8.054], [2.756, 6.492, 2.522], [6.58, 7.739, 6.987], [4.935, 9.397, 0.98], [8.391, 9.496, 10.336], [3.873, 5.332, 5.998], [8.816, 2.382, 8.584], [10.5, 0.876, 2.905], [3.853, 7.775, 8.853], [5.078, 3.038, 3.304]]}}, "structure_relaxed_by_dft": {"cubic_cell_side_angstrom": 10.607, "positions_angstrom": {"Al": [[9.207, 6.447, 8.969], [9.999, 7.478, 6.188], [0.708, 5.296, 4.834], [10.6, 8.121, 3.352], [8.984, 6.436, 1.276], [3.435, 4.526, 9.94], [0.19, 4.013, 0.323], [4.958, 8.013, 3.851], [7.684, 8.625, 2.954], [6.501, 10.296, 8.307], [1.903, 3.189, 3.065], [6.66, 5.657, 3.982]], "O": [[5.444, 5.011, 2.81], [7.932, 4.537, 3.534], [7.768, 10.011, 4.022], [3.704, 6.79, 4.376], [7.047, 3.227, 9.34], [5.516, 8.659, 5.417], [1.69, 0.472, 9.816], [2.801, 5.781, 8.802], [0.05, 6.914, 4.641], [6.572, 2.08, 4.286], [4.441, 7.545, 2.111], [4.767, 3.775, 7.152], [1.285, 7.855, 2.172], [7.705, 8.846, 8.461], [10.333, 5.249, 9.634], [5.203, 5.009, 9.77], [5.358, 7.684, 10.342], [9.402, 2.914, 10.53], [7.133, 10.576, 6.553], [9.789, 10.229, 1.3], [5.068, 9.724, 3.134], [6.613, 7.318, 3.478], [7.647, 6.16, 8.185], [10.517, 3.25, 7.857], [1.797, 5.723, 6.156], [9.932, 4.997, 1.556], [3.391, 5.401, 0.948], [2.331, 8.612, 7.974], [8.989, 2.299, 2.754], [3.387, 2.722, 2.242], [8.988, 7.409, 10.43], [4.939, 6.482, 7.463], [1.285, 2.018, 4.19], [3.068, 8.785, 0.07], [9.974, 0.827, 7.347], [7.47, 5.549, 1.031], [1.74, 3.745, 10.047], [3.881, 3.89, 4.615], [10.589, 9.063, 6.546], [2.276, 3.426, 6.919], [1.657, 4.919, 3.395], [1.654, 0.325, 1.865], [7.862, 3.261, 6.867], [5.355, 1.141, 8.217], [6.293, 5.532, 5.678], [0.894, 2.798, 1.619], [9.555, 1.385, 4.982], [10.419, 9.724, 3.993], [2.048, 0.87, 6.986], [6.156, 10.302, 10.171], [7.124, 8.989, 1.356], [4.243, 0.728, 0.75], [9.112, 7.626, 2.574], [10.466, 9.291, 9.578], [10.261, 3.987, 5.265], [4.366, 1.186, 5.404], [8.364, 8.003, 5.839], [5.235, 9.004, 7.967], [8.034, 0.671, 9.236], [10.262, 6.461, 7.537], [3.93, 2.752, 9.791], [6.312, 2.707, 1.407]], "Zr": [[8.358, 3.056, 4.84], [1.17, 9.508, 0.554], [5.515, 6.048, 0.845], [8.179, 3.569, 1.469], [2.473, 1.831, 0.472], [9.01, 10.147, 5.783], [0.649, 2.183, 6.212], [1.089, 4.926, 8.047], [6.418, 4.576, 7.912], [3.834, 1.941, 7.11], [5.69, 1.751, 10.211], [5.9, 0.03, 4.841], [0.994, 10.043, 8.035], [2.764, 6.47, 2.524], [6.593, 7.73, 6.981], [4.943, 9.393, 0.996], [8.394, 9.481, 10.358], [3.808, 5.278, 6.017], [8.818, 2.365, 8.568], [10.471, 0.886, 2.888], [3.861, 7.752, 8.824], [5.077, 3.067, 3.248]]}}, "run_times": ["melt and quench on the learned potential PET-MAD-S 1.6 (with VASP's single points, to correct its pressure), 6 runs (96 to 104 atoms): 3,573 to 8,776 s each on 4 vCPUs (AMD EPYC, Intel Xeon).", "r²SCAN+rVV10 relaxation in VASP, 6 runs (96 to 104 atoms): 202 to 732 s each on 16 vCPUs (AMD EPYC, Intel Xeon).", "r²SCAN response to a field in VASP, 4 runs (96 to 104 atoms): 701 to 1,409 s each on 16 vCPUs (AMD EPYC, Intel Xeon).", "r²SCAN+rVV10 force constants in VASP, 4 runs (96 to 104 atoms): 381 to 858 s each on 16 vCPUs (AMD EPYC, Intel Xeon).", "r²SCAN+rVV10 elastic constants in VASP, with no result: 1,328 s on 16 vCPUs (AMD EPYC).", "HSE06 levels in VASP, 4 runs (96 to 104 atoms): 124 to 295 s each on 16 vCPUs (AMD EPYC, Intel Xeon).", "r²SCAN optical spectrum in VASP, 4 runs (96 to 104 atoms): 446 to 793 s each on 16 vCPUs (AMD EPYC, Intel Xeon).", "r²SCAN+rVV10 elastic constants in VASP, 5 runs (96 to 104 atoms): 562 to 901 s each on 16 vCPUs (AMD EPYC, Intel Xeon)."]}